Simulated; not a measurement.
{"formula": "NaTl2PuF6", "space_group": "C2/m", "property": "effective masses", "method": {"name": "r²SCAN without spin–orbit coupling or phonons, as the bare bands' conductivity masses, averaged over each edge's carriers at 300 K", "program": "The DFT code and BoltzTraP2 26.3.1"}, "notes": ["A carrier's mass is the harmonic mean over directions.", "The distance to the next band is the least at one k-point, among the states within 0.1 eV of the edge.", "A density-of-states mass is that of one band with both spins which would hold as many carriers.", "The moments are held in their order, which a real crystal may have lost at 300 K. Another order, even of nearly the same energy, can halve or double a heavy mass.", "In reality an actinide's 5f bands are much changed by spin–orbit coupling and by correlation, which are left out, so the figures for any edge that is made of them are only a rough guide.", "Coordinates of k are in the reciprocal axes of the conventional cell.", "The remaining notes are on the crystal's structure and ground state.", "A partly filled 5f shell has several states in r²SCAN, and a calculation can end in one that is up to 0.1 eV per atom above the lowest, with another gap and another ranking of the magnetic orders.", "r²SCAN puts the filled 5f levels of plutonium too high and the empty ones too low, so the real gap may be much wider than r²SCAN's, as it was by 1.5 to 2 eV in our tests of three dioxides.", "With spin–orbit coupling a gap in r²SCAN is usually too narrow, so it needn't be nearer the real one than the gap without.", "r²SCAN can choose the wrong magnetic order, or give one to a crystal that really has none."], "caution": "Some of these results are doubtful; see the notes after them.", "values": {"electron_mass_mₑ": 0.53, "electron_masses_by_direction_mₑ": {"at 4° from the normal to the bc plane": 0.34, "at 4° from c": 0.75, "along b": 0.77}, "electron_density_of_states_mass_mₑ": 0.36, "effective_density_of_conduction_states_at_300_K_per_cm3": 5.4e+18, "conduction_bottom_at": "zone-boundary point k = (1, 0, 0)", "distance_to_the_next_conduction_band_of_its_spin_eV": 0.5, "distance_to_the_conduction_bottom_of_the_other_spin_eV": 0.1, "hole_mass_mₑ": 23, "hole_masses_by_direction_mₑ": {"at 22° from the normal to the ab plane": 18, "along [10−1]": 24, "along b": 29}, "hole_density_of_states_mass_mₑ": 7.6, "effective_density_of_valence_states_at_300_K_per_cm3": 5.2e+20, "valence_top_at": "Γ", "distance_to_the_next_valence_band_of_its_spin_eV": 0.2, "distance_to_the_valence_top_of_the_other_spin_eV": "over 3"}, "structure": {"cell": {"a": 10.726, "b": 6.183, "c": 6.491, "beta": 123.37}, "sites": [["Na", "2a", 0, 0, 0], ["Tl", "4i", 0.2623, 0, 0.7875], ["Pu", "2d", 0, 0.5, 0.5], ["F", "4i", 0.2488, 0, 0.3076], ["F", "8j", 0.0526, 0.2584, 0.807]], "relaxed_in": "r²SCAN", "starting_structure": "a calculated one from the Alexandria database"}, "ground_state": {"method": "r²SCAN", "program": "dft", "energy_above_hull_meV_per_atom": 58, "magnetic_order": "ferromagnetic", "kind_of_order_is_decided_in_this_method": false}, "notes_on_the_results": {"notes": ["Spin–orbit coupling, which is left out, takes much of r²SCAN's gap, so the real masses may be far from these, and even several times lighter.", "Holes, whose edge lies at Γ: 18.0 mₑ at 22° from the normal to the ab plane, 24.3 along [10−1] and 28.9 along b, with a harmonic mean of 22.8. Their density-of-states mass, that of one band with both spins which would hold as many carriers as all their valleys do, is 7.56 mₑ. At the edge's own wavevector, the next band of its spin lies 0.31 eV lower. Among the states within 0.1 eV of the edge, that vertical distance falls to about 0.20 eV. The other spin's edge lies about 3.91 eV lower.", "The gap of these bands, 0.49 eV, is well under HSE06's, 2.28, so their edges may be other states than the real ones, or have other shapes.", "The remaining notes are on the crystal's structure and ground state.", "The ground state's moments on plutonium are the spins alone, without the orbital moments that spin–orbit coupling brings. The real moments on plutonium, and their order, may be quite different, or they may vanish.", "The magnetic order is undecided, since the lowest states are too close to rank with confidence.", "The gap depends on the order: in r²SCAN and on the same k-points, another state, with opposed spins and no net moment, has a gap that is 0.10 eV wider."], "on_the_method": {"known_error": "We have no test on magnets or on bands as narrow as its holes', whose masses depend strongly on the functional, and whose real carriers often hop as small polarons."}}, "run_times": {"this_property": ["r²SCAN single point with band energies, 6 runs (10 atoms, 6×6×6 k-mesh, spin-polarised): from 36 s (bands at 320 k-points) to 48 s (bands at 114 k-points) on 16 vCPUs (Intel Xeon), summing to 4.1 min.", "BoltzTraP2, band interpolation and Boltzmann transport (10 atoms, 4 bands, 341 irreducible k-points): 23 s on 4 vCPUs (Intel Xeon).", "Together these used 68 vCPU-minutes."]}}